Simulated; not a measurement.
{"subject": "A step of wet etching: the Si–Ge bond of SiH(GeH₃)F–GeH₃, attacked in water by HF₂⁻, with 3 further water molecules", "context": "The cluster is a free molecule that stands for one site of SiGe, with no lattice to hold it. The etchant is met in buffered and dilute HF. Clusters and etchants are crossed systematically, so this needn't be a workable etch, and one step's rate isn't a film's etch rate.", "cluster_smiles": "F[SiH:1]([GeH3])[GeH3:2]", "etchant_smiles": "[F-:3].F", "numbered_atoms": "1 is the centre, 2 leaves it, and 3 or an atom like it attacks. Protons on N, O, S and halogens are free to move, so the names are of the starting forms.", "total_charge": -1, "method": {"search": "A learned potential (OrbMol-v2), with a correction for the solvent that we fitted to DFT, searched at random for the complexes, intermediates and saddles, with protons passing directly or by way of the other molecules. It kept only paths on which the named etchant breaks the named bond, though a water may bind the centre too, and which leave the cluster's other bonds whole. So an attack by another of the molecules, on another bond or on a capping group may be faster. Most of that search ran on a quicker network that we taught to copy the potential, which then refined the lowest. All structures are closed shells, so no path by way of radicals, or of the solid's own electrons and holes, was searched.", "structures_and_vibrations": "B3LYP-D4 in PySCF, in a C-PCM continuum of water with SMD's radii (but at least 2 Å for metals), then converged the lowest candidates, followed each saddle downhill to both its ends by relaxations in short steps, and gave the vibrations, by differences of its forces. Its basis is def2-SVP on H to F, and def2-TZVP on heavier atoms without the main groups' f functions, with diffuse functions on N, chalcogens and halogens. Every structure, vibration and energy here is from DFT or beyond. ", "energies": "Final energies are single points by PySCF, in the def2-TZVPD basis with density fitting, in SMD's continuum of water at 25 °C, with SMD18's radii for Br and I and at least 2 Å for each metal. Elements past Kr have def2's scalar-relativistic core potentials, and there is no other relativity, no spin–orbit coupling and no counterpoise correction. The second continuum is C-PCM, with 1.2 times the van der Waals radii (1.32 Å for H, and at least 2.4 Å for metals) and no surface tensions. The values in a vacuum are on the same structures. There most ions with two or more negative charges don't bind their last electrons, which only the basis holds in. CCSD(T) is a composite estimate of its basis limit in a vacuum, with ωB97M-V's solvation energy added: Hartree–Fock in quadruple zeta, MP2's correlation extrapolated from triple and quadruple zeta (both by PySCF), and Psi4's DLPNO-CCSD(T) less its local MP2 in triple zeta, with its normal cut-offs, but for a tight one on pairs and looser ones on triples. The bases are jun-cc-pV(n+d)Z for H, B to F and Al to Cl, cc-pwCVnZ for the d block, and aug-cc-pwCVnZ less its highest diffuse shell for the heavier p block, with core potentials from Cu on. The d block's outer cores and the heavier p block's d shells are correlated, and other cores are frozen. On 14 small reactions of ours, the local approximation was 0.014 eV (0.6% of their mean size) from canonical CCSD(T) on average, and at most 0.04 eV (3%), and bound every complex a little too weakly.", "charges_and_bond_orders": "Charges, Wiberg's bond orders (both in intrinsic atomic orbitals) and frontier levels are ωB97M-V's in SMD. Atoms are numbered by their lines in that point's own structure, and angles are in degrees.", "free_energies": "A free energy adds to each method's energy the zero-point and thermal terms of a rigid rotor and harmonic oscillator, with Grimme's free-rotor entropy for soft modes, at 1 mol/L. Each state is the lowest arrangement that was found for it, with no symmetry number or entropy of conformers, so values are for one bond. Changes of conformer and of hydrogen bonds, the moves of protons away from an intermediate's centre or within the reactants' and products' complexes, and a metal's uptake of water are all taken to be fast.", "barriers_and_rates": "The barrier is the largest rise in free energy along the path, from the separate reactants, their complex, or any intermediate that is reached before that rise's top. B3LYP-D4, with estimated thermal terms, judges which minima off the path are so reached. But where such a minimum seemed deep enough to raise the barrier, and its way in lay within about 30 kJ/mol of that top, ωB97M-V at 25 °C settles it for all methods. Every method's barrier is along the path that is lowest by ωB97M-V, which needn't be its own lowest. Rates are Eyring's, with no tunnelling or recrossing. The continuum is that of pure water at 25 °C at every temperature, which is a rough stand-in for a hot or concentrated bath, and its own entropy is counted in the energy. Bringing molecules together costs a gas's entropy here, so a barrier from the separate reactants probably grows too fast with temperature, by roughly 15 kJ/mol in 100 K, and these rates give no reliable activation energy."}, "known_errors": "These calculations missed their check against measurements, in every method. On 31 measured rates of molecules in water, ωB97M-V's barriers are 13 kJ/mol (17%) off on average, which is over a hundredfold in rate. It orders 49 of 53 clearly different pairs of molecules' rates rightly, but its differences are about as far off as the measured ones are large. Against 19 etch rates of Si, Ge and their compounds, each taken as one site's barrier, it's 27 kJ/mol (30%) off, and orders only 16 of 21 clear pairs rightly, so it doesn't predict selectivities. Its 22 activation energies are 30 kJ/mol (51%) too low on average. No molecule tested an oxidation, fluoride's attack on Si, or any bond of Si or Ge but Si–O, and nothing tested HfO₂, ZrO₂, a low-k film or any III–V compound but AlN. For bonds of Ge, ωB97M-V rightly makes SiGe slower than Si in TMAH, but with a barrier 40 kJ/mol (46%) too high. That of Ge in H₂O₂ is 57 (83%) too high, which wrongly makes it slower than Si there, though it really etches far faster. In our own tests, three new searches in place of the one, with an earlier and less thorough way of following them up, moved 102 barriers by 4 kJ/mol (6%) on average, 13 of them by over 10, and by at most 26. Converging and vibrating the structures again in a triple-zeta basis on every atom moved 21 smaller cases' barriers by 1.2 kJ/mol (1.4%) on average, and by at most 4. The forces leave out the grid's response. Adding it, on a finer grid, moved 34 structures' free energies by 0.3 kJ/mol on average (0.4% of a typical barrier), and by at most 3.", "separate_reactants": {"about": "The zero of every level is the cluster alone at 1 mol/L, and the etchant together with its waters at 1 mol/L, each in the continuum. The etchant's waters are arranged as in a further search, for forms with fewer hydrogen bonds, whose softer vibrations lower the free energy. ", "cluster": {"centre": "Si2", "centre's_charge": 0.81, "centre's_neighbours": [{"atoms": "Si2–Ge4", "group": "GeH₃, which leaves", "length_ang": 2.393, "bond_order": 0.97, "charge": 0.21}, {"atoms": "Si2–F1", "group": "F", "length_ang": 1.648, "bond_order": 0.59, "charge": -0.6, "hydrogen_bonds_accepted": 0, "angle_from_the_leaving_atom": 108}, {"atoms": "Si2–Ge3", "group": "GeH₃", "length_ang": 2.392, "bond_order": 0.97, "charge": 0.21, "angle_from_the_leaving_atom": 114}, {"atoms": "Si2–H5", "group": "H", "length_ang": 1.486, "bond_order": 0.92, "charge": -0.15, "angle_from_the_leaving_atom": 111}], "highest_filled_eV": -9.451, "lowest_empty_eV": 0.925}, "etchant_with_its_waters": {"molecules": "HF₂⁻ + 3 H₂O", "highest_filled_eV": -11.33, "imaginary_modes_counted_as_real_per_cm": ["52i"]}}, "mechanism": "associative: the centre takes a new group, and the bond breaks afterwards", "lowest_path_found": [{"point": "the reactants' complex", "molecules": "Ge₂SiH₇F + HF₂⁻ + 3 H₂O", "free_energy_at_25_C_kJ_per_mol": {"ωB97M-V": 29.4, "PBE0-D3(BJ)": 35.1, "r²SCAN-D4": 29.5, "LC-ωPBE-D3(BJ)": 35.5, "ωB97M-V in C-PCM": 27.3}, "energy_without_thermal_terms_by_ωB97M-V_kJ_per_mol": -42.0, "centre": "Si2", "centre's_charge": 0.81, "centre's_neighbours": [{"atoms": "Si2–Ge4", "group": "GeH₃, which leaves", "length_ang": 2.388, "bond_order": 0.97, "charge": 0.21}, {"atoms": "Si2–F1", "group": "F", "length_ang": 1.673, "bond_order": 0.54, "charge": -0.62, "hydrogen_bonds_accepted": 0, "angle_from_the_leaving_atom": 103}, {"atoms": "Si2–Ge3", "group": "GeH₃", "length_ang": 2.389, "bond_order": 0.96, "charge": 0.21, "angle_from_the_leaving_atom": 116}, {"atoms": "Si2–H10", "group": "H", "length_ang": 1.479, "bond_order": 0.92, "charge": -0.15, "angle_from_the_leaving_atom": 115}]}, {"point": "held point 1", "what": "No lower saddle was found for this part, in which Si2–F6 forms. In its place this is the structure relaxed with Si2–F6 held apart, from which DFT falls to the bonded side when it's let go.", "force_left_on_that_bond_eV_per_ang": 0.08, "free_energy_at_25_C_kJ_per_mol": {"ωB97M-V": 43.1, "PBE0-D3(BJ)": 44.4, "r²SCAN-D4": 40.3, "LC-ωPBE-D3(BJ)": 45.7, "ωB97M-V in C-PCM": 49.6}, "energy_without_thermal_terms_by_ωB97M-V_kJ_per_mol": -25.0, "centre": "Si2", "centre's_charge": 0.8, "centre's_neighbours": [{"atoms": "Si2–Ge4", "group": "GeH₃, which leaves", "length_ang": 2.394, "bond_order": 0.97, "charge": 0.21}, {"atoms": "Si2–F1", "group": "F", "length_ang": 1.655, "bond_order": 0.58, "charge": -0.6, "hydrogen_bonds_accepted": 0, "angle_from_the_leaving_atom": 105}, {"atoms": "Si2–Ge3", "group": "GeH₃", "length_ang": 2.393, "bond_order": 0.97, "charge": 0.2, "angle_from_the_leaving_atom": 117}, {"atoms": "Si2–F6", "group": "F", "length_ang": 3.277, "bond_order": 0, "charge": -0.64, "hydrogen_bonds_accepted": 2, "angle_from_the_leaving_atom": 80}, {"atoms": "Si2–H10", "group": "H", "length_ang": 1.483, "bond_order": 0.92, "charge": -0.14, "angle_from_the_leaving_atom": 112}]}, {"point": "intermediate 1", "what": "an adduct", "molecules": "Ge₂SiH₇F₂⁻ + HF + 3 H₂O", "free_energy_at_25_C_kJ_per_mol": {"ωB97M-V": 23.4, "PBE0-D3(BJ)": 28.3, "r²SCAN-D4": 22.3, "LC-ωPBE-D3(BJ)": 30.2, "ωB97M-V in C-PCM": 16.5}, "energy_without_thermal_terms_by_ωB97M-V_kJ_per_mol": -53.1, "centre": "Si2", "centre's_charge": 0.88, "centre's_neighbours": [{"atoms": "Si2–Ge4", "group": "GeH₃, which leaves", "length_ang": 2.401, "bond_order": 0.94, "charge": 0.16}, {"atoms": "Si2–F1", "group": "F", "length_ang": 1.755, "bond_order": 0.44, "charge": -0.68, "hydrogen_bonds_accepted": 0, "angle_from_the_leaving_atom": 93}, {"atoms": "Si2–Ge3", "group": "GeH₃", "length_ang": 2.398, "bond_order": 0.94, "charge": 0.17, "angle_from_the_leaving_atom": 119}, {"atoms": "Si2–F5", "group": "F", "length_ang": 1.894, "bond_order": 0.33, "charge": -0.63, "hydrogen_bonds_accepted": 2, "angle_from_the_leaving_atom": 88}, {"atoms": "Si2–H10", "group": "H", "length_ang": 1.485, "bond_order": 0.91, "charge": -0.17, "angle_from_the_leaving_atom": 120}]}, {"point": "held point 2", "what": "No lower saddle was found for this part, in which Si2–Ge4 breaks. In its place this is the structure relaxed with Si2–Ge4 held apart, from which DFT falls to the bonded side when it's let go.", "force_left_on_that_bond_eV_per_ang": 0.07, "free_energy_at_25_C_kJ_per_mol": {"ωB97M-V": 55.8, "PBE0-D3(BJ)": 69.5, "r²SCAN-D4": 54.7, "LC-ωPBE-D3(BJ)": 87.0, "ωB97M-V in C-PCM": 53.9}, "energy_without_thermal_terms_by_ωB97M-V_kJ_per_mol": -11.2, "centre": "Si2", "centre's_charge": 1.34, "centre's_neighbours": [{"atoms": "Si2–Ge4", "group": "GeH₃, which leaves", "length_ang": 3.908, "bond_order": 0.05, "charge": -0.41}, {"atoms": "Si2–F1", "group": "F", "length_ang": 1.632, "bond_order": 0.6, "charge": -0.6, "hydrogen_bonds_accepted": 0, "angle_from_the_leaving_atom": 88}, {"atoms": "Si2–Ge3", "group": "GeH₃", "length_ang": 2.383, "bond_order": 0.95, "charge": 0.18, "angle_from_the_leaving_atom": 73}, {"atoms": "Si2–F5", "group": "F", "length_ang": 1.628, "bond_order": 0.61, "charge": -0.59, "hydrogen_bonds_accepted": 0, "angle_from_the_leaving_atom": 169}, {"atoms": "Si2–H10", "group": "H", "length_ang": 1.469, "bond_order": 0.88, "charge": -0.18, "angle_from_the_leaving_atom": 64}]}, {"point": "intermediate 2", "what": "an intermediate with the bond broken and a new group on the centre", "molecules": "GeSiH₄F₂ + GeH₃⁻ + HF + 3 H₂O", "free_energy_at_25_C_kJ_per_mol": {"ωB97M-V": 48.8, "PBE0-D3(BJ)": 60.2, "r²SCAN-D4": 48.8, "LC-ωPBE-D3(BJ)": 78.2, "ωB97M-V in C-PCM": 44.0}, "energy_without_thermal_terms_by_ωB97M-V_kJ_per_mol": -18.3, "centre": "Si2", "centre's_charge": 1.34, "centre's_neighbours": [{"atoms": "Si2–Ge4", "group": "GeH₃, which leaves", "length_ang": 4.017, "bond_order": 0, "charge": -0.37}, {"atoms": "Si2–F1", "group": "F", "length_ang": 1.634, "bond_order": 0.6, "charge": -0.6, "hydrogen_bonds_accepted": 0, "angle_from_the_leaving_atom": 86}, {"atoms": "Si2–Ge3", "group": "GeH₃", "length_ang": 2.381, "bond_order": 0.95, "charge": 0.19, "angle_from_the_leaving_atom": 81}, {"atoms": "Si2–F6", "group": "F", "length_ang": 1.629, "bond_order": 0.61, "charge": -0.59, "hydrogen_bonds_accepted": 0, "angle_from_the_leaving_atom": 164}, {"atoms": "Si2–H10", "group": "H", "length_ang": 1.468, "bond_order": 0.88, "charge": -0.18, "angle_from_the_leaving_atom": 56}]}, {"point": "saddle 1", "what": "Between the two ends of its descents, Si2–F5 forms and H23 moves from F5 to O9.", "unstable_mode_per_cm": "170i", "that_mode_mostly_changes": ["Si2–F5", "F5–H23", "O9–H23"], "free_energy_at_25_C_kJ_per_mol": {"ωB97M-V": 50.7, "PBE0-D3(BJ)": 61.7, "r²SCAN-D4": 47.7, "LC-ωPBE-D3(BJ)": 78.8, "ωB97M-V in C-PCM": 46.1}, "energy_without_thermal_terms_by_ωB97M-V_kJ_per_mol": -15.3, "centre": "Si2", "centre's_charge": 1.34, "centre's_neighbours": [{"atoms": "Si2–Ge4", "group": "GeH₃, which leaves", "length_ang": 4.146, "bond_order": 0, "charge": -0.38}, {"atoms": "Si2–F1", "group": "F", "length_ang": 1.651, "bond_order": 0.57, "charge": -0.62, "hydrogen_bonds_accepted": 0, "angle_from_the_leaving_atom": 89}, {"atoms": "Si2–Ge3", "group": "GeH₃", "length_ang": 2.377, "bond_order": 0.94, "charge": 0.18, "angle_from_the_leaving_atom": 77}, {"atoms": "Si2–F5", "group": "F", "length_ang": 2.398, "bond_order": 0.14, "charge": -0.62, "hydrogen_bonds_accepted": 1, "angle_from_the_leaving_atom": 92}, {"atoms": "Si2–F6", "group": "F", "length_ang": 1.631, "bond_order": 0.61, "charge": -0.59, "hydrogen_bonds_accepted": 0, "angle_from_the_leaving_atom": 166}, {"atoms": "Si2–H10", "group": "H", "length_ang": 1.467, "bond_order": 0.88, "charge": -0.19, "angle_from_the_leaving_atom": 56}], "other_changing_bonds": [{"atoms": "F5–H23", "length_ang": 1.175, "bond_order": 0.38}, {"atoms": "O9–H23", "length_ang": 1.173, "bond_order": 0.46}]}, {"point": "intermediate 3", "what": "an intermediate with the bond broken and a new group on the centre", "molecules": "GeSiH₄F₃⁻ + GeH₃⁻ + H₃O⁺ + 2 H₂O", "free_energy_at_25_C_kJ_per_mol": {"ωB97M-V": 39.6, "PBE0-D3(BJ)": 48.7, "r²SCAN-D4": 33.5, "LC-ωPBE-D3(BJ)": 68.6, "ωB97M-V in C-PCM": 39.3}, "energy_without_thermal_terms_by_ωB97M-V_kJ_per_mol": -36.5, "centre": "Si2", "centre's_charge": 1.39, "centre's_neighbours": [{"atoms": "Si2–Ge4", "group": "GeH₃, which leaves", "length_ang": 5.968, "bond_order": 0, "charge": -0.38}, {"atoms": "Si2–F1", "group": "F", "length_ang": 1.719, "bond_order": 0.48, "charge": -0.66, "hydrogen_bonds_accepted": 0, "angle_from_the_leaving_atom": 101}, {"atoms": "Si2–Ge3", "group": "GeH₃", "length_ang": 2.396, "bond_order": 0.91, "charge": 0.13, "angle_from_the_leaving_atom": 46}, {"atoms": "Si2–F5", "group": "F", "length_ang": 1.805, "bond_order": 0.41, "charge": -0.62, "hydrogen_bonds_accepted": 1, "angle_from_the_leaving_atom": 80}, {"atoms": "Si2–F6", "group": "F", "length_ang": 1.667, "bond_order": 0.56, "charge": -0.59, "hydrogen_bonds_accepted": 1, "angle_from_the_leaving_atom": 70}, {"atoms": "Si2–H10", "group": "H", "length_ang": 1.479, "bond_order": 0.87, "charge": -0.21, "angle_from_the_leaving_atom": 166}]}, {"point": "saddle 2", "what": "Between the two ends of its descents, H17 moves from O7 to O9 and H23 moves from O9 to Ge4.", "unstable_mode_per_cm": "219i", "that_mode_mostly_changes": ["O7–H17", "O9–H17"], "free_energy_at_25_C_kJ_per_mol": {"ωB97M-V": 40.5, "PBE0-D3(BJ)": 47.4, "r²SCAN-D4": 30.3, "LC-ωPBE-D3(BJ)": 66.4, "ωB97M-V in C-PCM": 42.2}, "energy_without_thermal_terms_by_ωB97M-V_kJ_per_mol": -32.9, "centre": "Si2", "centre's_charge": 1.4, "centre's_neighbours": [{"atoms": "Si2–Ge4", "group": "GeH₃, which leaves", "length_ang": 5.888, "bond_order": 0, "charge": -0.32}, {"atoms": "Si2–F1", "group": "F", "length_ang": 1.728, "bond_order": 0.47, "charge": -0.67, "hydrogen_bonds_accepted": 0, "angle_from_the_leaving_atom": 97}, {"atoms": "Si2–Ge3", "group": "GeH₃", "length_ang": 2.398, "bond_order": 0.9, "charge": 0.12, "angle_from_the_leaving_atom": 48}, {"atoms": "Si2–F5", "group": "F", "length_ang": 1.775, "bond_order": 0.43, "charge": -0.64, "hydrogen_bonds_accepted": 1, "angle_from_the_leaving_atom": 82}, {"atoms": "Si2–F6", "group": "F", "length_ang": 1.669, "bond_order": 0.56, "charge": -0.59, "hydrogen_bonds_accepted": 1, "angle_from_the_leaving_atom": 69}, {"atoms": "Si2–H10", "group": "H", "length_ang": 1.481, "bond_order": 0.86, "charge": -0.22, "angle_from_the_leaving_atom": 170}], "other_changing_bonds": [{"atoms": "Ge4–H23", "length_ang": 2.14, "bond_order": 0.27}, {"atoms": "O7–H17", "length_ang": 1.312, "bond_order": 0.33}, {"atoms": "O9–H17", "length_ang": 1.129, "bond_order": 0.51}, {"atoms": "O9–H23", "length_ang": 1.057, "bond_order": 0.61}]}, {"point": "the products' complex", "molecules": "GeSiH₄F₃⁻ + GeH₄ + 3 H₂O", "free_energy_at_25_C_kJ_per_mol": {"ωB97M-V": -89.3, "PBE0-D3(BJ)": -61.9, "r²SCAN-D4": -80.8, "LC-ωPBE-D3(BJ)": -72.7, "ωB97M-V in C-PCM": -87.7}, "energy_without_thermal_terms_by_ωB97M-V_kJ_per_mol": -155.9, "centre": "Si2", "centre's_charge": 1.39, "centre's_neighbours": [{"atoms": "Si2–Ge4", "group": "GeH₄, which leaves", "length_ang": 4.302, "bond_order": 0, "charge": 0.39}, {"atoms": "Si2–F1", "group": "F", "length_ang": 1.721, "bond_order": 0.48, "charge": -0.66, "hydrogen_bonds_accepted": 0}, {"atoms": "Si2–Ge3", "group": "GeH₃", "length_ang": 2.399, "bond_order": 0.9, "charge": 0.11}, {"atoms": "Si2–F5", "group": "F", "length_ang": 1.652, "bond_order": 0.58, "charge": -0.6, "hydrogen_bonds_accepted": 0}, {"atoms": "Si2–F6", "group": "F", "length_ang": 1.81, "bond_order": 0.4, "charge": -0.62, "hydrogen_bonds_accepted": 2}, {"atoms": "Si2–H10", "group": "H", "length_ang": 1.481, "bond_order": 0.86, "charge": -0.22}]}], "barrier": {"at_25_C_kJ_per_mol": {"ωB97M-V": 55.8, "PBE0-D3(BJ)": 69.5, "r²SCAN-D4": 54.7, "LC-ωPBE-D3(BJ)": 87.0, "ωB97M-V in C-PCM": 53.9}, "range_over_the_methods_kJ_per_mol": 33.1, "that_range_as_percent_of_ωB97M-V's_barrier": 59, "by_ωB97M-V_it_runs": "from the separate reactants to held point 2", "its_parts_by_ωB97M-V_kJ_per_mol": {"energy_in_a_vacuum": -48.1, "the_continuum": 36.9, "zero_point_energy": 5.0, "thermal_enthalpy": -4.3, "minus_T_times_entropy": 66.3}, "the_same_rise_by_the_structures'_B3LYP-D4_kJ_per_mol": 85.4}, "rates": [{"celsius": 25, "barrier_by_ωB97M-V_kJ_per_mol": 55.8, "log10_of_the_rate_per_second_with_1_mol_per_L_of_etchant": {"ωB97M-V": 3.0, "PBE0-D3(BJ)": 0.6, "r²SCAN-D4": 3.2, "LC-ωPBE-D3(BJ)": -2.5, "ωB97M-V in C-PCM": 3.4}, "log10_of_the_dilute_rate_constant_from_the_separate_reactants_by_ωB97M-V_L_per_mol_s": 3.0}, {"celsius": 80, "barrier_by_ωB97M-V_kJ_per_mol": 67.5, "log10_of_the_rate_per_second_with_1_mol_per_L_of_etchant": {"ωB97M-V": 2.9, "PBE0-D3(BJ)": 0.8, "r²SCAN-D4": 3.0, "LC-ωPBE-D3(BJ)": -1.7, "ωB97M-V in C-PCM": 3.2}}], "other_minima": [{"point": "intermediate 4", "what": "an adduct", "molecules": "Ge₂SiH₉OF + HF₂⁻ + 2 H₂O", "free_energy_at_25_C_kJ_per_mol": {"ωB97M-V": 33.9, "PBE0-D3(BJ)": 33.9, "r²SCAN-D4": 31.7, "LC-ωPBE-D3(BJ)": 36.7, "ωB97M-V in C-PCM": 25.9}, "energy_without_thermal_terms_by_ωB97M-V_kJ_per_mol": -37.1, "centre": "Si2", "centre's_charge": 0.8, "centre's_neighbours": [{"atoms": "Si2–Ge4", "group": "GeH₃, which leaves", "length_ang": 2.388, "bond_order": 0.96, "charge": 0.21}, {"atoms": "Si2–F1", "group": "F", "length_ang": 1.691, "bond_order": 0.51, "charge": -0.64, "hydrogen_bonds_accepted": 0, "angle_from_the_leaving_atom": 101}, {"atoms": "Si2–Ge3", "group": "GeH₃", "length_ang": 2.392, "bond_order": 0.96, "charge": 0.2, "angle_from_the_leaving_atom": 118}, {"atoms": "Si2–O8", "group": "OH₂", "length_ang": 2.387, "bond_order": 0.18, "charge": -0.78, "hydrogen_bonds_accepted": 0, "angle_from_the_leaving_atom": 80}, {"atoms": "Si2–H10", "group": "H", "length_ang": 1.479, "bond_order": 0.92, "charge": -0.15, "angle_from_the_leaving_atom": 117}]}], "net_reaction": {"about": "That bond's reaction with the neutral reagent, between separate molecules in the continuum with no explicit water, each at 1 mol/L but for water, which is pure. Against eight measured equilibria, ωB97M-V's net reactions are 28 kJ/mol (109%) too favourable for the four in which HF replaces a borate's OH, and 6 (47%) off on average for the rest. Against the NBS tables (Wagman et al., J. Phys. Chem. Ref. Data 11, Suppl. 2, 1982), ωB97M-V in SMD hydrates a lone HF 14 kJ/mol (43%) too weakly, and a water 4 kJ/mol (16%) too strongly, which by itself makes the side with HF too high.", "smiles": "F + F[SiH]([GeH3])[GeH3] >> F[SiH](F)[GeH3] + [GeH4]", "free_energy_at_25_C_kJ_per_mol": {"ωB97M-V": -124.9, "PBE0-D3(BJ)": -106.2, "r²SCAN-D4": -122.2, "LC-ωPBE-D3(BJ)": -114.4, "CCSD(T)": -120.6, "ωB97M-V in C-PCM": -125.7}, "energy_without_thermal_terms_by_ωB97M-V_kJ_per_mol": -117.1}, "other_saddles_or_held_points": {"about": "These are the structures' own B3LYP-D4 energies, with no thermal terms, above the reactants' complex. None is on the paths above.", "list": [{"between": ["the reactants' complex", "an adduct"], "is_a_saddle": false, "energy_kJ_per_mol": 43.6, "changing_bonds_ang": ["Si–O 3.37"]}, {"between": ["intermediate 1", "an adduct"], "is_a_saddle": true, "energy_kJ_per_mol": 46.9, "changing_bonds_ang": ["Si–F 2.26", "F–H 1.19", "O–H 1.16"]}, {"between": ["intermediate 3", "intermediate 1"], "is_a_saddle": true, "energy_kJ_per_mol": 52.0, "changing_bonds_ang": ["Si–F 2.39", "F–H 1.31", "O–H 1.09"]}, {"between": ["intermediate 3", "an adduct"], "is_a_saddle": true, "energy_kJ_per_mol": 59.2, "changing_bonds_ang": ["Si–Ge 3.11"]}, {"between": ["intermediate 4", "an adduct"], "is_a_saddle": true, "energy_kJ_per_mol": 60.7, "changing_bonds_ang": ["O–H 1.20", "O–H 1.21"]}, {"between": ["the products' complex", "intermediate 2"], "is_a_saddle": true, "energy_kJ_per_mol": 61.7, "changing_bonds_ang": ["Si–F 3.20", "F–H 1.07", "O–H 1.30"]}]}, "starts_in_the_search": 8097, "doubts": ["Some of these results are doubtful; see the notes after them."], "series": ["Si(GeH₃)–GeH₃, with H or F on the centre, in which what changes is the number of F groups on the centre", "SiH(GeH₃)F–GeH₃ with each etchant"], "structures_ang": {"the separate cluster": ["F -0.341 1.748 -1.459", "Si 0.264 0.346 -0.837", "Ge -1.561 -1.177 -0.564", "Ge 1.387 0.869 1.210", "H 1.224 -0.150 -1.858", "H -1.018 -2.527 -0.054", "H -2.564 -0.625 0.467", "H -2.293 -1.404 -1.901", "H 2.007 -0.420 1.783", "H 0.388 1.438 2.236", "H 2.507 1.903 0.978"], "the reactants' complex": ["F -1.649 0.479 2.895", "Si -0.611 0.268 1.600", "Ge 0.143 -1.983 1.866", "Ge 1.026 1.979 1.914", "F 0.848 -0.008 -0.421", "F 3.171 -0.421 -0.476", "O -0.519 -1.659 -1.997", "O -2.108 0.271 -3.120", "O -0.100 1.980 -2.049", "H -1.528 0.480 0.458", "H -0.351 -2.565 3.211", "H 1.682 -2.060 1.858", "H -0.386 -2.898 0.742", "H 2.430 1.363 2.073", "H 0.725 2.794 3.194", "H 1.066 2.963 0.728", "H 2.181 -0.243 -0.442", "H -0.924 -2.324 -1.419", "H 0.009 -1.088 -1.386", "H -1.632 -0.494 -2.712", "H -2.929 0.355 -2.612", "H -0.838 1.488 -2.467", "H 0.293 1.322 -1.437"], "held point 1": ["F -0.789 -3.006 -2.285", "Si -0.295 -2.095 -0.995", "Ge 0.836 -0.223 -1.967", "Ge -2.301 -1.628 0.224", "F 3.175 -0.283 1.388", "F 0.989 -0.842 1.748", "O -0.147 1.606 1.674", "O 2.539 2.408 1.360", "O -1.788 2.094 -0.561", "H 0.624 -2.988 -0.248", "H 1.989 -0.726 -2.862", "H -0.155 0.557 -2.857", "H 1.404 0.737 -0.913", "H -3.037 -2.953 0.519", "H -2.029 -0.905 1.552", "H -3.234 -0.748 -0.635", "H 0.165 0.672 1.665", "H 1.569 2.262 1.442", "H -0.698 1.712 0.869", "H 2.098 -0.581 1.560", "H 2.893 1.493 1.345", "H -2.495 1.432 -0.621", "H -1.311 2.006 -1.402"], "intermediate 1": ["F -1.470 1.016 3.199", "Si -1.336 0.459 1.540", "Ge -1.068 -1.810 2.266", "Ge 0.610 1.795 1.107", "F -1.262 -0.116 -0.263", "F 2.414 -2.118 0.433", "O 0.722 -1.630 -1.236", "O -0.805 1.613 -2.300", "O 1.461 0.258 -3.059", "H -2.683 0.987 1.204", "H -0.994 -2.858 1.131", "H 0.223 -1.972 3.108", "H -2.229 -2.243 3.199", "H 0.259 3.085 0.319", "H 1.319 2.261 2.403", "H 1.668 1.057 0.256", "H 1.707 -1.897 -0.258", "H 1.069 -1.014 -1.933", "H -0.029 -1.135 -0.832", "H -0.562 2.446 -1.867", "H -1.047 1.015 -1.557", "H 1.369 -0.015 -3.985", "H 0.664 0.814 -2.873"], "held point 2": ["F -3.460 -2.028 0.178", "Si -2.519 -0.704 0.335", "Ge -1.190 -0.516 -1.635", "Ge 0.557 -3.076 0.767", "F -3.637 0.479 0.352", "F -0.927 1.551 0.814", "O 2.603 1.361 -0.456", "O 0.432 2.897 -1.183", "O 1.095 0.611 1.617", "H -1.952 -0.791 1.687", "H -1.644 0.741 -2.407", "H -1.424 -1.751 -2.526", "H 0.302 -0.396 -1.308", "H 1.831 -2.651 -0.114", "H 1.363 -4.216 1.567", "H 0.872 -1.970 1.906", "H -0.029 1.106 1.201", "H 2.693 0.639 -1.098", "H 1.890 1.942 -0.823", "H -0.166 2.516 -0.506", "H 0.538 3.827 -0.930", "H 1.026 -0.370 1.682", "H 1.745 0.798 0.878"], "intermediate 2": ["F -2.846 0.997 1.959", "Si -1.631 1.530 1.005", "Ge -2.130 0.910 -1.240", "Ge -0.261 -2.245 1.089", "F 0.465 2.487 -0.478", "F -1.792 3.141 1.184", "O 2.322 -0.265 1.985", "O 1.520 -1.257 -2.032", "O 2.221 0.866 -0.473", "H -0.397 1.127 1.691", "H -0.989 0.090 -1.854", "H -3.428 0.079 -1.272", "H -2.344 2.189 -2.076", "H -1.140 -3.524 1.486", "H -1.535 -1.313 0.797", "H -0.130 -2.699 -0.454", "H 1.599 -0.940 1.859", "H 1.971 0.105 -1.061", "H 0.928 -1.789 -1.460", "H 0.942 -0.943 -2.745", "H 3.125 -0.791 2.128", "H 2.304 0.473 0.438", "H 1.228 1.773 -0.476"], "saddle 1": ["F -2.822 0.990 1.743", "Si -1.572 1.506 0.797", "Ge -2.244 0.961 -1.417", "Ge -0.349 -2.431 0.359", "F 0.272 2.312 -0.507", "F -1.686 3.103 1.109", "O 2.286 -0.302 1.878", "O 1.611 -1.177 -2.067", "O 2.137 0.885 -0.502", "H -0.413 0.936 1.492", "H -1.175 0.122 -2.132", "H -3.570 0.170 -1.410", "H -2.466 2.264 -2.213", "H 0.263 -2.101 1.815", "H -1.657 -1.539 0.601", "H -1.030 -3.795 0.849", "H 2.066 0.303 2.604", "H 1.969 0.118 -1.133", "H 2.389 -1.742 -2.200", "H 1.029 -1.690 -1.436", "H 1.556 -0.957 1.871", "H 2.207 0.471 0.410", "H 1.202 1.593 -0.508"], "intermediate 3": ["F 1.498 1.584 -3.306", "Si 0.112 1.791 -2.309", "Ge -0.299 -0.568 -2.236", "Ge 1.066 -2.420 1.810", "F -1.309 2.068 -1.232", "F 1.071 2.403 -1.091", "O -1.343 1.237 1.194", "O 1.190 1.303 1.496", "O -2.006 -1.203 1.322", "H -0.462 2.798 -3.229", "H 0.126 -1.279 -3.543", "H 0.520 -1.215 -1.095", "H -1.779 -0.931 -1.978", "H 1.767 -2.990 3.132", "H 2.119 -1.209 1.651", "H 1.868 -3.377 0.811", "H -1.653 0.244 1.240", "H -0.327 1.245 1.392", "H 1.417 1.644 0.610", "H 1.527 0.381 1.517", "H -1.418 1.552 0.243", "H -1.133 -1.672 1.498", "H -2.553 -1.387 2.103"], "saddle 2": ["F 1.219 1.611 -3.234", "Si -0.150 1.806 -2.199", "Ge -0.473 -0.571 -2.165", "Ge 1.322 -2.277 1.779", "F -1.522 2.043 -1.098", "F 0.842 2.457 -1.026", "O -1.435 1.096 1.401", "O 1.220 1.471 1.582", "O -1.702 -1.329 1.397", "H -0.758 2.789 -3.125", "H -0.340 -1.187 -3.579", "H 0.605 -1.257 -1.292", "H -1.845 -1.027 -1.612", "H 2.352 -1.061 1.614", "H 2.068 -3.236 0.753", "H 1.997 -2.868 3.095", "H -1.599 -0.205 1.380", "H -0.460 1.240 1.568", "H 1.301 1.799 0.667", "H 1.617 0.578 1.568", "H -1.570 1.444 0.486", "H -1.959 -1.606 0.497", "H -0.728 -1.710 1.545"], "the products' complex": ["F 2.400 -1.157 2.098", "Si 0.747 -0.820 1.758", "Ge 0.961 -1.603 -0.500", "Ge 2.467 2.401 -0.516", "F 0.975 0.786 2.070", "F -0.992 -0.433 1.434", "O -3.251 0.055 -1.709", "O -1.581 1.734 -0.152", "O -2.734 -2.086 0.089", "H 0.294 -1.632 2.910", "H 0.609 -3.112 -0.566", "H 2.400 -1.470 -1.050", "H 0.015 -0.899 -1.498", "H 1.891 3.405 0.496", "H 1.326 1.586 -1.146", "H 3.210 3.170 -1.626", "H 3.448 1.451 0.189", "H -2.682 0.715 -1.256", "H -3.131 -0.751 -1.162", "H -1.338 1.003 0.455", "H -0.751 1.954 -0.603", "H -2.171 -2.751 -0.335", "H -2.112 -1.547 0.622"], "intermediate 4": ["F -0.760 3.793 0.012", "Si -0.400 2.189 0.405", "Ge -0.258 1.233 -1.783", "Ge -2.299 1.619 1.736", "F 0.736 -3.715 -0.850", "F 2.839 -2.880 -0.544", "O -1.171 -2.070 -0.010", "O 0.222 -0.002 1.119", "O 2.818 -0.374 0.325", "H 0.879 2.412 1.113", "H -1.412 0.234 -2.023", "H 1.066 0.472 -2.006", "H -0.364 2.324 -2.875", "H -2.920 0.286 1.271", "H -3.396 2.705 1.646", "H -1.919 1.462 3.225", "H 1.788 -3.301 -0.698", "H -1.566 -1.669 -0.801", "H -0.483 -2.691 -0.356", "H 1.164 -0.159 0.859", "H -0.288 -0.754 0.724", "H 2.854 -1.300 -0.023", "H 2.869 0.186 -0.465"]}, "notes_on_the_results": {"doubts": ["The highest point of the climb is held point 2, and no saddle, so the barrier is only a rough one."]}, "run_times": ["search by a learned potential (OrbMol-v2) plus a model of solvation, 3 runs (11 to 23 atoms): 18 to 958 s each on 16 vCPUs (AMD EPYC).", "convergence of saddles, with the descents to their ends, by B3LYP-D4 in C-PCM water, in PySCF, 11 runs (23 atoms): 296 to 1,448 s each on 8 vCPUs (AMD EPYC, Intel Xeon).", "relaxation of the lowest candidates by B3LYP-D4 in C-PCM water, in PySCF, 7 runs (23 atoms): 45 to 546 s each on 8 vCPUs (AMD EPYC, Intel Xeon).", "vibrations by B3LYP-D4 in C-PCM water, in PySCF, 10 runs (23 atoms): 524 to 808 s each on 16 vCPUs (AMD EPYC, Intel Xeon).", "def2-TZVPD single points in PySCF, in four functionals in SMD water, and in ωB97M-V also in C-PCM and a vacuum, 18 runs (2 to 23 atoms): 11 to 1,086 s each on 4 vCPUs (AMD EPYC, Intel Xeon).", "relaxation of the lowest candidates by B3LYP-D4 in C-PCM water, in PySCF, 5 runs (2 to 12 atoms): 12 to 105 s each on 4 vCPUs (AMD EPYC).", "vibrations by B3LYP-D4 in C-PCM water, in PySCF, 5 runs (2 to 12 atoms): 7 to 245 s each on 4 vCPUs (AMD EPYC).", "search by a learned potential (OrbMol-v2) plus a model of solvation, 3 runs (2 to 8 atoms): 11 to 22 s each on 4 vCPUs (AMD EPYC)."]}